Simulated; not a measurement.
{"fragment": "CH3C(C)O", "formula": "C3H3O", "face": "Pt(111)", "about": "Part of a network of reactions for the thermal atomic layer deposition of Pt on itself. The slab was cut from the crystal at rev-vdW-DF2's lattice (a = 3.954 Å), and is 6.8 Å thick, with its lowest 50% of atoms held. In rev-vdW-DF2's tests of this slab with Cl, CO and an adatom, a finer k-mesh than the energies' moved an energy of adsorption by up to 0.02 eV (1.5%), a wider cell (where the site was the same) by 0.03 eV (1.7%), and more held layers by 0.04 eV (2.7%), where the percentages are of those energies' mean size.", "method": "Plane-wave PAW DFT. rev-vdW-DF2 made the structures and vibrations, from starts that learned potentials proposed, and r²SCAN+rVV10, optB88-vdW and RPBE are single points on those structures. optB88-vdW is close kin to rev-vdW-DF2, so their agreement shows little, and RPBE has no dispersion, so it binds large fragments too weakly. A star marks what is adsorbed. Each fragment is alone in its cell on a clean face, where a film that grows is crowded and rough. Energies are electronic, with no zero-point energy unless they say so. The slab is Pt76, with its lowest 38 atoms held, in a cell of 1.29 nm² by 25 Å, with a dipole correction. Its k-mesh is 2×2 shifted for structures and 3×3 shifted for energies, which are extrapolated from a Gaussian smearing of 0.2 eV. Each energy had a search for lower electronic states. rev-vdW-DF2's also tested for a magnet, and the other methods have spin only where it found one. Free molecules and solids were relaxed in rev-vdW-DF2 too, in cells and meshes of their own, and each method has one cutoff for them and the slab. Atoms count as bonded within 1.22 times the sum of their covalent radii plus 0.1 Å, and hollows of different stacking aren't told apart. Wavenumbers are with the slab held still, so by the reduced mass the stretch of a bond to one of its atoms is too low, by up to about half where that atom is much the lighter.", "search": "The learned potential PET-MAD relaxed 112 starts, which were made by docking it at random sites. It then tried 64 changes to the lowest. Another learned potential relaxed 144 more starts. DFT relaxed 5 of the proposed structures.", "known_errors": ["Against 9 binding energies of H, O and small molecules on Ru, Rh and Ir, derived from measurements, the mean absolute error was 0.33 eV (29% of the mean size) in rev-vdW-DF2, 0.49 (43%) in r²SCAN+rVV10, 0.33 (29%) in optB88-vdW and 0.29 (25%) in RPBE. In rev-vdW-DF2, all of them were too strong. RPBE's error is mostly that of NH₃ and two alkanes, which it binds too weakly or not at all. In rev-vdW-DF2, 7 differences between them of over 0.2 eV (0.61 on average) were 25% off, and 100% had the right sign. So rev-vdW-DF2 missed our pass mark (0.2 eV and 25%, with differences under 50% off and 85% right in sign). Trends between faces are barely tested. No measured case had a halogen, a precursor or a large ligand, or was on Mo or a compound.", "A random 75 early fragments were searched again, about three times as hard and from another seed. In rev-vdW-DF2 that found a state over 0.1 eV lower (3% of a mean formation energy) in 6 of them, by at most 0.8 eV. The larger ones among them had had about 50 to 65 starts on PET-MAD, where later ones have 112."], "first_starts_that_became_something_else_on_PET-MAD": {"cyclo[C(CH3)CO]*": 2}, "formation_energy_eV": {"reaction": "3 CH4(g) + H2O(g) → CH3C(C)O* + 5.5 H2(g)", "rev-vdW-DF2": 3.03, "r²SCAN+rVV10": 3.28, "optB88-vdW": 2.99, "RPBE": 4.04, "range": "1.05 eV, 31% of their mean size (0.29 eV without RPBE)", "signs": "agree"}, "in_rev-vdW-DF2": {"bonded": "C to 3 Pt", "bonds_to_the_slab_Å": {"C1–Pt(s)": [2.0, 2.0, 2.01]}, "own_bonds_Å": {"C1–C2": 1.51, "C2–C3": 1.5, "C3–H4": 1.1, "C3–H5": 1.1, "C3–H6": 1.1, "C2–O7": 1.22}, "bader_charge_e": -0.16, "bader_charges_e": {"C1": -0.25, "C2": 1.0, "C3": -0.0, "H4": 0.05, "H5": 0.05, "H6": 0.04, "O7": -1.05}, "work_function_eV": {"clean": 5.95, "with_it": 5.83}, "d_band_centre_of_the_bonded_atoms_when_clean_eV": -2.18, "largest_move_of_a_slab_atom_Å": 0.14, "wavenumbers_cm-1": "32 65 68 103 232 260 429 516 586 615 862 930 989 1149 1325 1395 1403 1659 2939 2996 3057", "poses_and_their_eV_above_it_on_the_structures_mesh": [["C to 3 Pt", 0.0], ["C to 3 Pt", 0.12]], "structure_Å": "C1 0.00 0.00 1.23; C2 -0.04 0.04 2.74; C3 0.68 1.17 3.42; H4 0.46 1.16 4.49; H5 1.76 1.06 3.26; H6 0.39 2.13 2.97; O7 -0.63 -0.85 3.32; Pt(s) -0.66 -1.55 0.13; Pt(s) -1.01 1.32 0.12; Pt(s) 1.66 0.16 0.12"}, "run_times": ["a search for a fragment's poses with the learned potential PET-MAD (83 atoms): 469 s on 16 vCPUs (AMD EPYC).", "relaxations with a learned potential, and not DFT (83 atoms): 31 s on one shared H100.", "rev-vdW-DF2 relaxation of a slab, 6 runs (76 to 83 atoms): 85 to 490 s each on 16 vCPUs (AMD EPYC, Intel Xeon).", "rev-vdW-DF2 single point on a slab, with a search for lower electronic states, 3 runs (76 to 83 atoms): 26 to 492 s each on 16 vCPUs (AMD EPYC).", "r²SCAN+rVV10 single point on a slab, with a search for lower electronic states, 2 runs (76 to 83 atoms): 201 to 234 s each on 16 vCPUs (AMD EPYC).", "optB88-vdW single point on a slab, with a search for lower electronic states, 2 runs (76 to 83 atoms): 93 to 106 s each on 16 vCPUs (AMD EPYC).", "RPBE single point on a slab, with a search for lower electronic states, 2 runs (76 to 83 atoms): 88 to 184 s each on 16 vCPUs (Intel Xeon).", "rev-vdW-DF2 force constants of an adsorbate by finite differences in the DFT code, 2 runs (83 atoms): 691 to 708 s each on 16 vCPUs (AMD EPYC, Intel Xeon)."]}